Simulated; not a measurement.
{"formula": "Zr2SnC", "space_group": "P6_3/mmc", "property": "the elastic constants, and the bulk, shear and Young's moduli", "method": {"name": "small strains, starting from the crystal as relaxed in r²SCAN", "program": "VASP 6.6.1", "run_in": "r²SCAN", "as_run": ["VASP strained the relaxed crystal, in r²SCAN."], "in_general": "The cell is strained slightly along each independent direction, its atoms are relaxed, and the elastic constants are read from the stresses, in the ground state's own method and magnetic order. The moduli are Hill's means for a dense polycrystal at 0 K. They say how a perfect crystal gives at first, and nothing of when it yields or breaks. Our DFT code, VASP or ABINIT gives the forces and stresses, and our own scripts fit the constants to them. Outside our DFT code they also relax the atoms, and they correct VASP's stress for its cutoff."}, "notes": ["VASP strained the relaxed crystal, in r²SCAN."], "values": {"bulk_modulus_in_GPa": 137, "shear_modulus_in_GPa": 88, "Young's_modulus_in_GPa": 217}, "structure": {"cell": {"a": 3.381, "c": 14.61}, "sites": [["Zr", "4f", "1/3", "2/3", 0.5853], ["Sn", "2c", "1/3", "2/3", 0.25], ["C", "2a", 0, 0, 0]], "relaxed_in": "r²SCAN", "starting_structure": "a calculated one from the Materials Project"}, "notes_on_the_results": {"notes": ["Elastic constants in GPa (atoms relaxed under strains of about 2%, x along a and y in the plane of a and b): C₁₁ = 242, C₁₂ = 71.6, C₁₃ = 89.5, C₃₃ = 253, C₄₄ = 96.5.", "A polycrystal, by Hill's mean: bulk modulus 137 GPa, shear modulus 87.8 GPa, Young's modulus 217 GPa, Poisson's ratio 0.24."]}, "run_times": {"this_calculation": ["The learned potential PET-OMat, finite-difference Hessian to precondition DFT's relaxation, 4 runs (8 atoms): 10 s each on 4 vCPUs (AMD EPYC), summing to 40 s.", "VASP, r²SCAN relaxation in a fixed cell for the elastic constants, 2 runs (8 atoms, 2,000 k-points, 3 steps): 9.8 to 9.9 min each on 16 vCPUs (AMD EPYC).", "VASP, r²SCAN relaxation in a fixed cell for the elastic constants, 2 runs (8 atoms, 2,000 k-points, 3 steps): 25 to 31 min each on 32 vCPUs.", "Together these used 35 vCPU-hours."]}}